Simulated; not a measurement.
{"formula": "Ca3Al3NbSi2O14", "space_group": "P321", "property": "point defect", "of": {"defect": "W on Nb's site"}, "method": {"name": "r²SCAN supercell at one k-point, searched from several starting structures in PBEsol, relaxed in VASP, given its energies by single points in our DFT code, corrected for its size, and set against HSE06's band edges", "program": "VASP 6.6.1 for the supercells' structures, with our DFT code for their energies, our DFT code for the band edges and the permittivity, and pydefect 0.10.1 for the correction", "known_error": "Twenty donors' levels were 0.15 eV from measured ones on average, but the seven deeper than 0.1 eV were 0.4 off and the worst 1.4; formation energies were 0.5 eV off for Schottky and Frenkel pairs, nearly all in halides, and a like calculation of neutral oxygen vacancies was 0.8 eV off. All those tests but the oxygen vacancies' had VASP's energies for the supercells, and not our DFT code's. The cells weren't relaxed again in our DFT code, which would usually change the energies only slightly. A capture's relaxation and emission peak are more sensitive to that."}, "notes": ["Charges from +1 to −1 were calculated, in a supercell of 69 atoms whose images lie 9.4 Å apart. There, at one mean-value k-point, away from Γ, VASP relaxed ten defect structures with PBEsol, and then, with r²SCAN, the best at each charge that the defect held. A relaxation stops, often at its first step in the second functional, once it is predicted to gain under 4 meV more in the first or 8 meV in the second, and that gain is counted. One that runs out of steps may have up to 50 meV left. The size correction (after Kumagai and Oba) uses a static permittivity of 14.0 to 17.0 by axis.", "Where W has a partly filled d or f shell, its levels are less sure, since r²SCAN misplaces such a shell.", "Spin–orbit coupling is left out, though it is strong in the 5d shell of W, so any level or spin that involves that shell is less sure.", "The remaining notes are on the crystal's structure and ground state.", "In a wide-gap oxide of Ti, V, Nb, Ta, Mo or W, the gap in r²SCAN is typically 0 to 15% below the measured edge of absorption, by our tests."], "caution": "Some of these results are doubtful; see the notes after them.", "values": {"host_band_gap_eV": 5.59, "stable_charges": [1, 0, -1], "transition_levels": [{"charges": "+1/0", "above_valence_band_eV": 4.22, "below_conduction_band_eV": 1.38}, {"charges": "0/-1", "above_valence_band_eV": 5.01, "below_conduction_band_eV": 0.58}], "formation_energy_with_fermi_level_at_valence_band_top_eV": {"+1": -3.29, "0": 0.92, "-1": 5.93}, "formation_energy_with_fermi_level_in_mid_gap_eV": -0.5, "growth_for_these_energies": {"favours_the_defect": "most", "chemical_potentials_from_elements_at_0_K_eV": {"W": 0.0, "Nb": -2.06}, "in_equilibrium_with": ["the phases into which the crystal would decompose, in its place", "elemental W", "solid Al₂O₃ from the Materials Project", "solid Ca₂Nb₂O₇ from the Materials Project", "solid CaWO₄ from the Materials Project", "solid Ca₂AlNbO₆ from Alexandria"]}, "unpaired_electrons": {"+1": 0, "0": 1, "-1": 2}, "capture_of_a_carrier": {"charge_before": 0, "captures": "hole", "zero_phonon_line_eV": 4.22, "relaxation_energy_eV": 1.12, "mean_phonon_energy_meV": 83, "huang_rhys_factor": 13.6, "classical_barrier_to_nonradiative_capture_eV": 2.12, "emission_peak_if_radiative_eV": 3.09, "emission_width_at_300_K_eV": 0.75}}, "structure": {"cell": {"a": 8.011, "c": 4.911}, "sites": [["Ca", "3e", 0.4232, 0, 0], ["Al", "3f", 0.7435, 0, 0.5], ["Nb", "1a", 0, 0, 0], ["Si", "2d", "1/3", "2/3", 0.4558], ["O", "2d", "1/3", "2/3", 0.7812], ["O", "6g", 0.0905, 0.2269, 0.7579], ["O", "6g", 0.155, 0.6835, 0.3197]], "relaxed_in": "r²SCAN", "starting_structure": "a calculated one from the Materials Cloud three-dimensional crystals database, as copied in the data set Massive Atomic Diversity"}, "ground_state": {"method": "r²SCAN", "program": "our DFT code", "energy_above_hull_meV_per_atom": 17, "magnetic_order": "none"}, "notes_on_the_results": {"notes": ["Aligned by the mean electrostatic potential, HSE06's valence-band top lies 0.77 eV below r²SCAN's, and its conduction-band bottom 0.39 eV above r²SCAN's, whose gap is 4.43 eV with the supercell's settings. Unless it is said below, a deep level stays put while those edges move, so its depth changes by that edge's shift.", "The formation energies and levels are from single points in our DFT code with r²SCAN, at the same k-point, on the structures that VASP relaxed: the perfect cell's and the defect's at charges of +1, 0 and −1. The elements' energies are our DFT code's too, as the chemical potentials are. The structures, the spins, the orbitals that decide which states count and the relaxation that follows a capture are VASP's. So are r²SCAN's own gap and band edges above, and the energy by which the perfect crystal traps a carrier, which therefore compares only roughly with the energies here.", "At a charge of +1, it has 6 O at 1.91 Å, where Nb had 6 O at 1.98 Å. At a charge of 0, with one unpaired electron and 82% of the atoms' spin on one W, it has 6 O at 1.93 to 2.03 Å, where Nb had 6 O at 1.98 Å. At a charge of −1, with two unpaired electrons and 82% of the atoms' spin on one W, it has 6 O at 1.97 to 2.06 Å, where Nb had 6 O at 1.98 Å.", "These energies put the crystal 17 meV per atom above its competing phases of other formulas, which is within the functional's error, so it is taken as level with them, which narrows the chemical potentials' range or fixes them.", "At a charge of 0 the defect can capture a hole from the valence-band top, which frees 4.22 eV. The atoms then move, by 2.0 amu^½ Å in mass-weighted distance, and give 1.12 eV to phonons, so the emission peaks at 3.09 eV. Of that relaxation, 0.48 eV is the correction for the cell's size, mostly for the ions' polarisation beyond it. The motion and its forces are only those within the cell. By the forces that set off that motion, the phonons' mean energy is 83 meV, and so the Huang–Rhys factor is 14. That makes the band 0.72 eV wide at half its height in the cold, and 0.75 eV at 300 K. The two states' parabolas cross 2.1 eV up, which is the classical barrier to capture without light. Any error in HSE06's gap passes into these energies. Stiff modes rule the phonons' mean energy, so the Huang–Rhys factor is a lower bound. This isn't the light of a transition within W's own d or f shells, which wasn't calculated. The hole is taken from its band's edge, though by this method it first traps itself in this crystal, by 1.19 eV, which would lower the zero-phonon line by as much. In our tests in GaN, this method's emission peaks were 0.15 to 0.9 eV too low.", "O₂ is taken as no richer than at 1000 K and 1 bar, and all else is at 0 K. With the Fermi level less than 3.29 eV above the valence-band top its energy is below zero, so it would form until it had pushed the Fermi level back.", "By this method, the last electron at a charge of −1 is bound hardly more deeply, if at all, than one that traps itself in the perfect crystal, which gains 0.92 eV with its self-interaction avoided. So it may belong or pass to the host, and that charge may not be stable. Each charge's spin was chosen at a k-point that splits degenerate levels, and in PBEsol unless another came close there, so a higher one may be the true one. Only the nearest neighbours are listed, so longer bonds may be left out. In such a compound of Nb, HSE06's gap may be too wide as well as too narrow, and the levels' depths err with it. The edges' error also passes into the formation energies of charged states, and of those with a shallow or localised carrier."]}, "run_times": {"this_property": ["Our DFT code, r²SCAN single point (23 atoms, 36 k-points): 12 s on 4 vCPUs (AMD EPYC).", "Our DFT code, HSE06 single point with band energies (23 atoms, 36 k-points, bands at 5 k-points): 79 s on 16 vCPUs (AMD EPYC).", "Our DFT code, r²SCAN single point with band energies (23 atoms, 72 k-points, bands at 4 k-points): 16 s on 4 vCPUs (AMD EPYC).", "Our DFT code, r²SCAN DFPT Γ-point phonons, permittivity and Born charges with their ground state (23 atoms, 36 k-points, further k-points of its own for the field's response): 42 s on 16 vCPUs (AMD EPYC).", "pydefect, finite-size charge corrections, 12 runs: 2 to 4 s each on 4 vCPUs (AMD EPYC), summing to 33 s.", "Our DFT code, r²SCAN single point, 4 runs (69 atoms, 1 k-point): from 10 s to 76 s (spin-polarised) on 4 vCPUs (Intel Xeon), summing to 2.6 min.", "Its runs, timed or not, include those on the perfect crystal, and any on an element, but not those behind its hull of competing phases."]}}